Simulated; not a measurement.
{"formula": "Li4TiIrO6", "space_group": "C2", "property": "band gap", "method": {"name": "HSE06, without phonons or spin–orbit coupling", "program": "The DFT code (and the DFT code for the ground state's spin–orbit coupling)", "known_error": "In our one test on a magnet of a 4d or 5d metal HSE06's gap was about 2 eV wider than the measured one, and in 44 magnetic insulators of 3d metals it missed by 0.7 eV on average."}, "notes": ["The least direct gap is taken within one spin.", "HSE06's band edges were sought on its k-mesh, at points where the ground state's bands lie at or near their edges, and where its own levels pointed to a narrower gap. So a place that symmetry doesn't fix is usually taken from those bands, and is only rough.", "Spin–orbit coupling, which is left out, may change this gap.", "An atomic sphere holds only a third to three quarters of a 4d or 5d ion's spin.", "Coordinates of k are in the reciprocal axes of the conventional cell.", "The remaining notes are on the crystal's structure and ground state.", "The magnetic orders were compared without spin–orbit coupling, which is strong on Ir, and can change which is lowest.", "r²SCAN can choose the wrong magnetic order, or give one to a crystal that really has none."], "caution": "Some of these results are doubtful; see the notes after them.", "values": {"band_gap_eV": 1.47, "gap_type": "indirect", "valence_top_at": "zone-boundary point k = (0.5, 0.5, 0)", "conduction_bottom_at": "zone-boundary point k = (0.5, 0.5, −0.5)", "least_direct_gap_eV": 1.62, "least_direct_gap_at": "near k = (0.5, 0.4, −0.3)", "band_gap_with_spin_orbit_eV": null, "sizes_of_the_largest_moments_within_atomic_spheres_μB": {"Ir": 0.51}}, "structure": {"cell": {"a": 5.036, "b": 8.716, "c": 5.118, "beta": 109.04}, "sites": [["Li", "2a", 0, 0, 0], ["Li", "2a", 0, 0.3186, 0], ["Li", "2a", 0, 0.6568, 0], ["Li", "2b", 0, 0.1593, 0.5], ["Ti", "2b", 0, 0.8232, 0.5], ["Ir", "2b", 0, 0.4933, 0.5], ["O", "4c", 0.2347, 0.6627, 0.7395], ["O", "4c", 0.243, 0.8292, 0.2682], ["O", "4c", 0.2479, 0.9845, 0.7317]], "relaxed_in": "r²SCAN", "starting_structure": "a calculated one from the Open Quantum Materials Database"}, "ground_state": {"method": "r²SCAN", "program": "The DFT code, and the DFT code for spin–orbit coupling, in r²SCAN's locally collinear form", "energy_above_hull_meV_per_atom": 27, "band_gap_eV": 0.26, "band_gap_with_spin_orbit_eV": 0.33, "magnetic_order": "ferromagnetic", "kind_of_order_is_decided_in_this_method": false}, "notes_on_the_results": {"notes": ["Both edges belong to the minority spin.", "HSE06 can hold up moments and open a false gap in a compound of a 4d or 5d metal that is really a metal, as many ruthenates and molybdates are.", "HSE06 with spin–orbit coupling isn't set up here for magnets. The change that the coupling makes in r²SCAN would leave a gap of 1.53 eV, but what it does to this partly filled shell there needn't hold in HSE06.", "The remaining notes are on the crystal's structure and ground state.", "The magnetic order is undecided, since an order that lay near or below parallel spins in rougher runs has no final run on this structure.", "A distortion to a lower symmetry strains the crystal by up to 0.4% and shifts atoms by up to 0.06 Å, which is averaged out in the structure that is given.", "Spin–orbit coupling takes the ground state's largest spin moment from 0.47 to 0.30 μB.", "The two runs' gaps are 0.33 eV with the coupling and 0.27 eV without it. The gap with the coupling is given as it stands, so its difference from the ground state's own gap includes the change of PAW data. The spins' common axis was held where it started, and another may be lower in energy.", "With spin–orbit coupling, Ir's spin density can point many ways within each atom, and r²SCAN has no unique form for that. The run with it takes the locally collinear form, which follows the spin's direction at each point. The gap and Ir's spin can depend strongly on that choice, and on the code. The projected form, which is the DFT code's default and takes only the spin along one axis, tends to give narrower gaps, and the multicollinear form wider ones. None is known to be the most accurate."]}, "run_times": {"this_property": ["HSE06 single point with band energies, 2 runs (12 atoms, 4×4×4 k-mesh, spin-polarised): 22 s (bands at 14 k-points) and 57 s (bands at 4 k-points) on 16 vCPUs."]}}